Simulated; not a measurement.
{"film": "CoSi2", "face": "CoSi₂(110)", "precursor": "CoCp(CO)2", "co_reactants": ["SiHCl3", "H2"], "abbreviations": {"CpH": "cyclopentadiene, C5H6", "Cp": "cyclopentadienyl, C5H5"}, "about": "A calculated cycle of thermal atomic layer deposition (ALD), in growth on one face of the film itself, so it says nothing of nucleation on another material. Its values are calculated, and use a measurement only where they say so. The precursor and the process may never have been tried, and volatility wasn't calculated. * marks an adsorbed species, (g) a gas and (s) a solid. Formulas show which atoms are joined, and no multiple bonds.", "caveat": "In rev-vdW-DF2's tests of this slab with Cl, CO and an adatom, a finer k-mesh than the energies' moved an energy of adsorption by up to 0.03 eV (1.8%), a wider cell (where the site was the same) by 0.02 eV (1.3%), and more held layers by 0.03 eV (1.8%), where the percentages are of those energies' mean size.", "series": ["Thermal ALD on CoSi₂(110) with SiHCl3 and then H2, in which the metal's precursor changes", "Thermal ALD on CoSi₂(110) from CoCp(CO)2, in which the co-reactant changes", "Thermal ALD from CoCp(CO)2 and SiHCl3 and then H2, in which the film or its face changes"], "conditions": "CoCp(CO)2 at 10 Pa for 2 s, then SiHCl3 at 100 Pa for 10 s, then H2 at 100 Pa for 10 s, each followed by 5 s in vacuum.", "method": {"slab": "The slab was cut from the crystal at rev-vdW-DF2's lattice (a = 5.349 Å), and is 7.6 Å thick, with its lowest 60% of atoms held and Co and Si outermost. In rev-vdW-DF2 its surface energy is 16% above that of the lowest face that was tried, (111), at chemical potentials midway between those of the film's equilibria with its two neighbouring solids.", "dft": "Plane-wave PAW DFT in our DFT code. Each adsorbed fragment and each step was calculated alone on a slab about 11 to 14 Å wide. Learned potentials proposed poses and paths, and rev-vdW-DF2 gave the structures and the adsorbates' harmonic vibrations. r²SCAN+rVV10, optB88-vdW and RPBE are single points on those. optB88-vdW is close kin to rev-vdW-DF2, so their agreement shows little. RPBE has no dispersion, and can leave a molecule unbound on those structures, which acts as a false barrier to its landing, so its kinetics means little for bulky precursors.", "network": "The steps were listed by rule: the loss of each ligand, the scissions of small fragments, chosen transfers of H and of ligands, and the ways to volatile products. A step outside that list may be faster. A metal complex or silane that any of our cycles doses is taken only in the pose in which it lands, even where a step makes it on the face. Some have a form that is lower by 0.2 to about 2 eV, so such a step can be far too slow. A larger ligand breaks down only by the one or two routes that a rough search with the learned potential PET-MAD found easiest, and takes H in one order. That choice matters: for one Ru precursor, adding other cycles' carbon fragments cut the growth 7 to 600 times, and the precursor's own deposition thousands of times.", "rates": "Harmonic transition-state theory, on the adsorbates' own modes less a saddle's lowest, with those under 50 cm⁻¹ raised to that, and ideal gases with their full entropy. There's no tunnelling, and equivalent paths count once. Diffusion and a molecule's landing in its adsorbed state are assumed to have no barrier. An atom joins or leaves a solid, with no barrier, as a bare adatom. On a flat face a lone one usually lies well above the solid, so the last ligand may leave more easily at a real step or island. A metal atom can also do so with one of the face's O, as at a kink, and in a further run with one halogen. Either can give etching, which may or may not be real. Where DFT's layers of a compound film's own elements, or of Al or Zn, gather into islands, atoms also pass straight between those and the solids, which can speed etching as well as growth, though a step's values are a lone adatom's. Other atoms first have to leave theirs.", "simulation": "Our own mean-field rate equations, with 15 sites a nm² and nothing fitted to measurements, ran from the clean face for up to 100 cycles. Residues can go on building up for thousands, so even a growth that isn't marked as still changing may later fall, or stop. By-products never return, one with a metal, Si or B but no C or H leaves no faster than its vapour pressure in that functional allows (where it isn't also a reactant, and the calculated solids and 100 Pa of O2 can make it up; RPBE's is often many powers of ten above the others', and can give false etching), and the face keeps its structure. In a cycle, residues stay on top and block the face, and a solid that their chemical potentials favour is only noted. The precursor was also run by itself, on the steps that all its cycles on this face share, and once more with its metal's carbides, nitrides, oxides and phosphides free to grow and one atomic layer of the film within reach. Any carbon of its own can also become graphite, with no barrier, in a third such run, and in no other. In those three its own O, and its N except on a nitride, are crowded as its other fragments are. No other solid has a surface of its own, so the model can miss the growth of an oxide that ends a real window. The cycles ended sooner only where they repeated exactly, or were very slow to integrate. Any others are marked as still changing if their deposit varied by over 5% plus 0.005 atoms a nm² in the last 30, unless they swing. A swing's mean can depend on the time steps. The metal and each calculated compound of the film's two elements can grow, with no barrier to nucleation or to mixing, though a bare metal atom reaches a compound only through its pure solid, and one atomic layer of the earlier film can react in each cycle, or in the whole of a reactant's run by itself. Many windows rest on that depth. Si or B that nothing takes up stays adsorbed, so its dose limits itself by assumption. Bare foreign adatoms that are under 1e-20 a site name no solid, unless the face also holds islands of them, or bare carbon chains.", "crowding": "A fragment's binding weakens as in DFT's layers of it, or of one with the same two or more atoms other than H, and steeply beyond the densest, which a small cell can make too sharp for a large ligand. Any other, and NH3, is raised by the layer's spreading pressure times its van der Waals footprint, and if it's volatile by at most its binding. Any attraction in DFT's layers is left out, unless single atoms gather into islands. A gas with a calculated vapour pressure counts as volatile above 1e-4 Pa, a sharp switch that can itself start or stop the growth. Only this cycle's own layers lend their curves, so another cycle on this face may crowd the same fragment differently. A molecule that may lie on top of the layer takes almost no room, so one that evaporates slowly can pile up past a layer. A metal complex's saddle is raised as its reactants are, and any other by the mean of its two sides. There are no hydrogen bonds between unlike species, so NH3 and H2O are hindered too much. In 5678 of our rev-vdW-DF2 calculations of a fragment or a saddle in a layer of another, made after this rule was chosen, the mean rise was 0.52 eV, and 0.80 eV by this rule, whose mean error was 0.50 eV (77% of the rises' mean size). 40% of those layers were of O, CO, Cl or F, and 75% on pure metals. A full layer can jam, since a step's products need their whole size in it, which can give a false lack of growth. Growth can be very sensitive to those sizes: making one residue 7% smaller cut one cycle's a hundredfold, and giving fragments that differ only in H their own sizes, in place of one, moved some onsets by over 200 K, in several functionals alike. The model also assumes that H crowds only H, that bare metal atoms crowd only each other, that a co-reactant's own O, N, halogen, Si, B, Al or Zn species crowd only each other (but for O beside a halide or oxide precursor), and that all the rest crowd each other. In DFT's layers those groups do crowd each other. The assumption stands in for a real layer's defects and for reactions on top of it, so the groups' amounts can add up to more than a real face holds. One further run has a single group. Where a layer was calculated in two cells, and its lone fragment binds more strongly in the wider one than in the narrower, that gain is left out, as is any smaller repulsion."}, "checks_against_measurements": ["This model missed our pass mark against published processes (70% of each outcome right, and temperatures within 50 K, better than guessing their median and 75% in order). So did an earlier version, whose cases guided its changes. It ran at its own doses, on flat faces, and is fitted to no case, but wasn't built blind to any. Growth counted, self-limited or not, at any temperature that the paper tried, unless one foreign solid stayed favoured. The figures are rev-vdW-DF2's. Its new cases are too few for a pass. Of 6 processes that grew the metal, it grew it in 3, but all of those are just old cases with one more dose. In 6 that grew an oxide or a nitride, it grew no metal, but nothing else either. For 7 precursors, its temperatures of decomposition were a mean 219 K from the published ones (42% of the absolute temperature; +162 K with its sign), or 120 K (23%; +40 K) if their carbon can become graphite, against 85 K for guessing their median. Many of the published ones are only upper bounds, and one is disputed. On the old cases, which are no test of the changes, it grew the metal in 19 of the 24 that did (RPBE in 4, and rev-vdW-DF2 in 2 if every adsorbate crowds every other), and wrongly in 3 of the 11 that didn't. It was off by 78 K (16%; +58 K) in 18 lowest reported temperatures of growth, against 47 K for guessing, and by 267 K (50%; +255 K) in 8 of decomposition, or 126 K (24%; +37 K) with graphite, against 86 K. Temperatures outside 50 to 650 °C count as those ends, and without graphite 9 of the 15 precursors didn't decompose below 650 °C. Most of the processes that grew the metal burn the ligands of Ru, Rh or Ir, and none confirms the model's growth from a chloride, or of a silicide or an aluminide.", "The model also missed our pass mark on published processes for Co, Cu, Ni, Pt, W and four nitrides, with no silicide or aluminide among them. They were listed beforehand, but the model was then changed after runs on closely related cycles, and a few weren't calculated. In rev-vdW-DF2 it grew the metal in 13 of 15 that did (7 if every adsorbate crowds every other, and 4 in RPBE), though two of those were only a Cu precursor's own decomposition. The count stayed at 13 until more of nitrogen's steps were added, which made it 14, but that came after these results had been seen, so the gain is no test. It grew the metal in just 2 of 12 more that had been set aside as poorer tests. It grew a conducting nitride in 2 of 10 that did, and only from 450 °C. Of 28 that gave an oxide, another nitride or nothing, it wrongly grew the conductor in 11 (4 with that crowding), and nothing in 14. With O₂ or O₃ as the only co-reactant, all 12 processes of Co, Cu, Ni and W really gave oxides, but it gave the metal in 7. It was off by a mean 122 K (23% of the absolute temperature; +89 K with its sign) in 11 lowest reported temperatures of growth, most of all on the nitrides, against 79 K for guessing their median. In 11 temperatures of decomposition, many only bounds and none on Cu or Ni, it was off by 264 K (51%; +264 K), or 135 K (26%; +84 K) with graphite, against 66 K. Those figures count as 650 °C the 2 that didn't grow below that, and the 7 that didn't decompose (1 with graphite).", "Against the tabulated enthalpies of 26 whole reactions of 12 precursors (halides, carbonyls and RuO₄), for each molecule of precursor, the mean absolute error was 1.57 eV (47% of the mean size) in rev-vdW-DF2, 1.59 (47%) in r²SCAN+rVV10, 1.94 (57%) in optB88-vdW and 1.76 (52%) in RPBE. Every one was too far uphill in every method, so the methods' spread doesn't show this error. VASP repeated three of them in all but RPBE, and was a further 0.05 to 0.36 eV uphill (2% to 13% of the error). In rev-vdW-DF2, 93 differences between them of over 0.3 eV (5.1 on average) were 15% off, and 95% had the right sign. So rev-vdW-DF2 missed our pass mark (0.5 eV and 15%). For 3 that burn two precursors' ligands, the mean absolute error was 5.53 eV (8.9% of the mean size) in rev-vdW-DF2, 4.46 (7.1%) in r²SCAN+rVV10, 5.67 (9.1%) in optB88-vdW and 4.88 (7.8%) in RPBE. So rev-vdW-DF2 missed our pass mark (the same).", "Against 15 barriers of small molecules on Ru, Rh, Ir and NiAl, derived from measurements (three are those of functionals that match molecular beams, one of them RPBE), the mean absolute error was 0.41 eV (46% of the mean size) in rev-vdW-DF2, 0.50 (55%) in r²SCAN+rVV10, 0.35 (39%) in optB88-vdW and 0.16 (18%) in RPBE. On average rev-vdW-DF2 put the 7 from the gas 0.56 eV (77%) too low, the 5 splittings on the surface 0.29 eV (31%) too low and the 3 recombinations 0.28 eV (22%) too high. In rev-vdW-DF2, 29 differences between them of over 0.2 eV (0.87 on average) were 58% off, and 86% had the right sign. So rev-vdW-DF2 missed our pass mark (0.2 eV and 25%, with differences under 50% off and 85% right in sign). RPBE met it. Trends between faces are barely tested. No measured case had a halogen, a precursor or a large ligand, or was on Mo or a silicide.", "Against 9 binding energies of H, O and small molecules on Ru, Rh and Ir, derived from measurements, the mean absolute error was 0.33 eV (29% of the mean size) in rev-vdW-DF2, 0.49 (43%) in r²SCAN+rVV10, 0.33 (29%) in optB88-vdW and 0.29 (25%) in RPBE. In rev-vdW-DF2, all of them were too strong. RPBE's error is mostly that of NH₃ and two alkanes, which it binds too weakly or not at all. In rev-vdW-DF2, 7 differences between them of over 0.2 eV (0.61 on average) were 25% off, and 100% had the right sign. So rev-vdW-DF2 missed our pass mark (0.2 eV and 25%, with differences under 50% off and 85% right in sign). Trends between faces are barely tested. No measured case had a halogen, a precursor or a large ligand, or was on Mo or a compound."], "this_network": {"fragments": 90, "steps": {"with a saddle": 127, "with no saddle on their lowest proposed path": 2, "with an estimated top": 1, "dropped, since a fragment of theirs falls apart by itself": 2}, "layers": 18}, "how_steps_are_given": "Each functional's list is the reaction energy and the barrier (electronic, in eV), and log10 of the rate constant per second at 200, 300 and 400 °C. All are for the bare face, and count from reactants that lie apart, so crowding changes them. A rate is the constant times each reactant's coverage, and a landing's is for one site at its dose's pressure. The bonds and the prefactor are rev-vdW-DF2's, and the prefactor goes with the electronic barrier at 300 °C. The lists of fastest steps rank only scissions, chosen transfers and desorption, and not additions or most other reverse steps, which may be faster.", "cycle": {"simulation": "rev-vdW-DF2's at 275 °C", "outcome": "self-limited growth, off the film's composition, with solid C favoured", "its last cycle's balance for each Co atom, to two figures, without traces but with side reactions, which an endless supply of gas can make huge": "CoCp(CO)2(g) + 0.056 SiHCl3(g) + 0.54 H2(g) → 0.018 Co2Si(s) + 0.96 Co(s) + CpH(g) + 2 CO(g) + 0.093 HCl(g)", "route": "One closed route along that cycle's net flows, for one unit of Co. Others run beside it, so its net reaction needn't be the balance. On balance this route takes up no SiHCl3.", "net": {"reaction": "CoCp(CO)2(g) + 1/2 H2(g) → Co(s) + CpH(g) + 2 CO(g)", "electronic energy, and free energy at 200, 300 and 400 °C with each gas at 1 bar, in eV": {"rev-vdW-DF2": [1.75, 0.6, 0.37, 0.14], "r²SCAN+rVV10": [1.68, 0.53, 0.29, 0.07], "optB88-vdW": [1.67, 0.52, 0.28, 0.06], "RPBE": [1.48, 0.33, 0.1, -0.13]}, "agreement": "The functionals agree on the sign at 300 °C, where they differ by up to 0.27 eV, or 104% of its mean size.", "by_other_methods": {"about": "Enthalpy at 298 K, partly from measurement. The gases and the solid's free atoms are in each method, in Gaussians, with rev-vdW-DF2's vibrations. The atoms condense by their elements' measured enthalpies of sublimation (CRC Handbook, 2000), and a compound forms from its elements in rev-vdW-DF2. It has no spin–orbit coupling, whose lowering of a heavy atom would put deposition further downhill. No rate or simulation uses it. Against the tabulated enthalpies of 12 reductions of gaseous halides and oxides by H₂, the mean absolute error was 0.46 eV (20% of the mean size) in ωB97M-V, 0.55 (23%) in ωB97M(2) and 0.35 (15%) in CCSD(T). So ωB97M-V missed our pass mark (0.5 eV and 15%). On the 26 reactions by which the slabs' methods were checked, the mean absolute error was 0.72 eV (21% of the mean size) in ωB97M-V, 0.85 (25%) in ωB97M(2) and 0.32 (9.4%) in CCSD(T). On the 3 that burn ligands, the mean absolute error was 1.68 eV (2.7% of the mean size) in ωB97M-V, 1.68 (2.7%) in ωB97M(2) and 0.32 (2.1%) in CCSD(T) (on the 1 that gave a value). No scored case had Rh or Ir. The double hybrid ωB97M(2) can break down on Ni and Co complexes: it gives 4.0 eV for Ni(CO)4 → Ni + 4 CO, over twice CCSD(T)'s 1.9. No scored case had Co.", "enthalpy_at_25_°C_eV": {"ωB97M-V": -0.13, "ωB97M(2)": 2.96}}}, "doses": [{"dose": "CoCp(CO)2", "sum": "CoCp(CO)2(g) → Co(cyclo[CCHCHCHCH])* + 2 CO(g) + 1/2 H2(g)", "steps": [{"step": "CoCp(CO)2(g) → CoCp(CO)2*", "rev-vdW-DF2": [-1.81, 0.0, 3.8, 3.7, 3.7], "r²SCAN+rVV10": [-2.11, 0.0, 3.8, 3.7, 3.7], "optB88-vdW": [-1.82, 0.0, 3.8, 3.7, 3.7], "RPBE": [-0.28, 0.0, 1.3, 0.9, 0.6]}, {"step": "CoCp(CO)2* → CoCp(CO)* + CO*, with no saddle by assumption", "note": "Many starts of CoCp(CO)2* fell apart as they relaxed on the learned potential PET-MAD, so the simulation lets it split and rejoin with no saddle, beside any path that has one. DFT didn't test that.", "reaction_energy_eV": {"rev-vdW-DF2": -1.24, "r²SCAN+rVV10": -1.34, "optB88-vdW": -1.21, "RPBE": -1.46}}, {"step": "CoCp(CO)* → Co(Cp)* + CO*", "rev-vdW-DF2": [-0.5, 0.61, 6.3, 7.4, 8.2], "r²SCAN+rVV10": [-0.5, 0.77, 4.6, 6.0, 7.0], "optB88-vdW": [-0.33, 0.54, 7.0, 8.0, 8.7], "RPBE": [-0.25, 0.61, 6.3, 7.5, 8.2], "bonds_at_the_saddle": "Co–C 2.36 Å", "log10_prefactor": 12.8}, {"step": "Co(Cp)* → Co(cyclo[CCHCHCHCH])* + H*", "rev-vdW-DF2": [0.21, 1.02, 4.3, 6.0, 7.2], "r²SCAN+rVV10": [0.16, 1.04, 4.1, 5.8, 7.0], "optB88-vdW": [0.05, 1.0, 4.5, 6.1, 7.3], "RPBE": [0.08, 0.93, 5.3, 6.8, 7.9], "bonds_at_the_saddle": "C–H 1.80 Å", "log10_prefactor": 15.0}, {"step": "CO* → CO(g)", "times": "2", "rev-vdW-DF2": [1.72, 1.72, -1.8, 1.2, 3.3], "r²SCAN+rVV10": [1.85, 1.85, -3.2, 0.1, 2.4], "optB88-vdW": [1.71, 1.71, -1.7, 1.3, 3.4], "RPBE": [1.39, 1.39, 1.7, 4.1, 5.8], "log10_prefactor": 16.3}, {"step": "2 H* → H2*", "times": "1/2", "rev-vdW-DF2": [0.13, 0.34, 10.7, 11.4, 11.8], "r²SCAN+rVV10": [0.29, 0.49, 9.2, 10.1, 10.7], "optB88-vdW": [0.09, 0.34, 10.7, 11.4, 11.8], "RPBE": [0.07, 0.31, 11.1, 11.7, 12.1], "bonds_at_the_saddle": "H–H 1.38 Å", "log10_prefactor": 14.4}, {"step": "H2* → H2(g)", "times": "1/2", "rev-vdW-DF2": [0.39, 0.39, 11.3, 11.8, 12.2], "r²SCAN+rVV10": [0.52, 0.52, 9.9, 10.7, 11.2], "optB88-vdW": [0.36, 0.36, 11.6, 12.1, 12.4], "RPBE": [0.22, 0.22, 13.0, 13.1, 13.1], "log10_prefactor": 15.3}]}, {"dose": "H2", "sum": "Co(cyclo[CCHCHCHCH])* + H2(g) → Co(s) + CpH(g)", "steps": [{"step": "H2(g) → H2*", "rev-vdW-DF2": [-0.39, 0.0, 5.8, 5.7, 5.7], "r²SCAN+rVV10": [-0.52, 0.0, 5.8, 5.7, 5.7], "optB88-vdW": [-0.36, 0.0, 5.8, 5.7, 5.7], "RPBE": [-0.22, 0.0, 5.7, 5.5, 5.3]}, {"step": "H2* → 2 H*", "rev-vdW-DF2": [-0.13, 0.21, 12.0, 12.3, 12.5], "r²SCAN+rVV10": [-0.29, 0.2, 12.2, 12.5, 12.7], "optB88-vdW": [-0.09, 0.25, 11.7, 12.0, 12.3], "RPBE": [-0.07, 0.24, 11.8, 12.1, 12.3], "bonds_at_the_saddle": "H–H 1.38 Å", "log10_prefactor": 14.2}, {"step": "Co(cyclo[CCHCHCHCH])* + H* → Co(Cp)*", "rev-vdW-DF2": [-0.21, 0.81, 5.2, 6.6, 7.7], "r²SCAN+rVV10": [-0.16, 0.88, 4.4, 6.0, 7.1], "optB88-vdW": [-0.05, 0.95, 3.6, 5.4, 6.6], "RPBE": [-0.08, 0.85, 4.7, 6.3, 7.3], "bonds_at_the_saddle": "C–H 1.80 Å", "log10_prefactor": 13.7}, {"step": "Co(Cp)* + H* → Co* + CpH*", "note": "Its top is the highest of several saddles.", "rev-vdW-DF2": [-0.64, 0.93, 4.6, 6.3, 7.5], "r²SCAN+rVV10": [-0.63, 1.08, 3.0, 4.9, 6.3], "optB88-vdW": [-0.74, 0.91, 4.9, 6.5, 7.6], "RPBE": [-0.81, 0.79, 6.1, 7.5, 8.5], "bonds_at_the_saddle": "Co–C 2.21 Å, C–H 1.47 Å", "log10_prefactor": 14.4}, {"step": "CpH* → CpH(g)", "rev-vdW-DF2": [1.58, 1.58, 2.4, 5.2, 7.1], "r²SCAN+rVV10": [1.9, 1.9, -1.0, 2.4, 4.8], "optB88-vdW": [1.51, 1.51, 3.2, 5.8, 7.7], "RPBE": [0.4, 0.4, 13.0, 13.1, 13.1], "log10_prefactor": 19.1}, {"step": "Co* → Co(s)", "reaction_energy_eV": {"rev-vdW-DF2": 1.18, "r²SCAN+rVV10": 1.08, "optB88-vdW": 1.07, "RPBE": 1.26}}]}]}, "competing_reactions": {"fastest_steps_of_each_reactant_and_ligand": {"CoCp(CO)2*": [{"step": "CoCp(CO)2* → CoCp(CO)* + CO*, with no saddle by assumption", "values": "as above"}, {"step": "CoCp(CO)2* → Co(CO)2* + (Cp)*", "rev-vdW-DF2": [-0.62, 0.33, 10.1, 10.8, 11.2], "r²SCAN+rVV10": [-0.67, 0.3, 10.5, 11.1, 11.4], "optB88-vdW": [-0.61, 0.29, 10.6, 11.2, 11.5], "RPBE": [-0.66, 0.21, 11.5, 11.9, 12.2], "bonds_at_the_saddle": "Co–C 2.85 Å", "log10_prefactor": 13.7}, {"step": "CoCp(CO)2* → CoCp(CO)* + CO*", "rev-vdW-DF2": [-1.24, 0.38, 9.1, 9.8, 10.3], "r²SCAN+rVV10": [-1.34, 0.5, 7.8, 8.7, 9.3], "optB88-vdW": [-1.21, 0.33, 9.6, 10.2, 10.6], "RPBE": [-1.46, 0.45, 8.3, 9.2, 9.7], "bonds_at_the_saddle": "Co–C 2.19 Å", "log10_prefactor": 13.1}, {"step": "CoCp(CO)2* → CoCp(CO)2(g)", "rev-vdW-DF2": [1.81, 1.81, -0.7, 2.6, 4.8], "r²SCAN+rVV10": [2.11, 2.11, -3.9, -0.1, 2.6], "optB88-vdW": [1.82, 1.82, -0.8, 2.5, 4.8], "RPBE": [0.28, 0.28, 13.0, 13.1, 13.1], "log10_prefactor": 18.4}], "SiHCl3*": [{"step": "SiHCl3* → SiCl3* + H*", "note": "Its lowest proposed path had no saddle. Any further barrier is the height of a pose on that path over the lowest one.", "rev-vdW-DF2": [-0.87, 0.0, 13.0, 13.1, 13.1], "r²SCAN+rVV10": [-1.07, 0.0, 13.0, 13.1, 13.1], "optB88-vdW": [-0.74, 0.0, 13.0, 13.1, 13.1], "RPBE": [-0.56, 0.0, 13.0, 13.1, 13.1], "log10_prefactor": 13.1}, {"step": "SiHCl3* → SiHCl3(g)", "rev-vdW-DF2": [0.43, 0.43, 12.1, 12.7, 13.1], "r²SCAN+rVV10": [0.48, 0.48, 11.6, 12.3, 12.8], "optB88-vdW": [0.53, 0.53, 11.1, 11.9, 12.4], "RPBE": [-0.24, 0.0, 13.0, 13.1, 13.1], "log10_prefactor": 16.5}, {"step": "SiHCl3* → SiHCl2* + Cl*", "rev-vdW-DF2": [-0.89, 0.37, 8.5, 9.1, 9.5], "r²SCAN+rVV10": [-1.13, 0.3, 9.2, 9.7, 10.1], "optB88-vdW": [-0.76, 0.46, 7.5, 8.3, 8.8], "RPBE": [-0.6, 0.67, 5.2, 6.4, 7.2], "bonds_at_the_saddle": "Si–Cl 2.15 Å", "log10_prefactor": 12.3}], "H2*": [{"step": "H2* → 2 H*", "values": "as above"}, {"step": "H2* → H2(g)", "values": "as above"}], "(Cp)*": [{"step": "(Cp)* → CHCHCHCHCH*", "rev-vdW-DF2": [0.03, 0.83, 5.4, 6.9, 7.9], "r²SCAN+rVV10": [-0.09, 0.69, 6.9, 8.2, 9.0], "optB88-vdW": [0.0, 0.94, 4.3, 6.0, 7.1], "RPBE": [-0.03, 0.84, 5.3, 6.8, 7.9], "bonds_at_the_saddle": "C–C 2.19 Å", "log10_prefactor": 14.2}, {"step": "(Cp)* → cyclo[CCHCHCHCH]* + H*", "rev-vdW-DF2": [0.38, 1.23, 2.4, 4.4, 5.9], "r²SCAN+rVV10": [0.28, 1.17, 3.0, 4.9, 6.3], "optB88-vdW": [0.4, 1.3, 1.6, 3.8, 5.3], "RPBE": [0.31, 1.41, 0.5, 2.8, 4.5], "bonds_at_the_saddle": "C–H 1.82 Å", "log10_prefactor": 15.2}], "CO*": [{"step": "CO* → CO(g)", "values": "as above"}, {"step": "CO* → C* + O*", "rev-vdW-DF2": [-0.12, 2.06, -9.5, -5.8, -3.2], "r²SCAN+rVV10": [-0.36, 2.14, -10.3, -6.5, -3.8], "optB88-vdW": [-0.15, 2.07, -9.5, -5.8, -3.2], "RPBE": [0.16, 2.39, -13.0, -8.6, -5.6], "bonds_at_the_saddle": "C–O 1.78 Å", "log10_prefactor": 12.4}]}, "the_precursor_alone": {"about": "One dose and purge of the precursor on the clean face at 400 °C, in rev-vdW-DF2's simulation.", "gases_given_off_less_taken_up_per_nm2": {"CO(g)": 14, "CoCp(CO)2(g)": -7.3, "H2(g)": 2.7, "C2H2(g)": 1.0, "CH2CHCCH(g)": 0.022}, "left_on_each_nm2": {"Co*": 5.0, "CHCHCCHCH*": 3.2, "cyclo[CH(Si)CHCHCHCH]*": 2.8, "CHCC*": 1.0, "CHCHCHCCH*": 0.14, "Co(cyclo[CCHCHCHCH])*": 0.11}, "one_of_its_routes": "CoSi2(s) + CoCp(CO)2(g) → CoSi(s) + Co* + cyclo[CH(Si)CHCHCHCH]* + 2 CO(g)", "steps": [{"step": "CoCp(CO)2(g) → CoCp(CO)2*", "values": "as above"}, {"step": "CoCp(CO)2* → CoCp(CO)* + CO*, with no saddle by assumption", "values": "as above"}, {"step": "CoCp(CO)* → Co(Cp)* + CO*", "values": "as above"}, {"step": "Co(Cp)* → Co* + (Cp)*", "rev-vdW-DF2": [-0.43, 0.39, 10.0, 10.7, 11.2], "r²SCAN+rVV10": [-0.44, 0.43, 9.5, 10.3, 10.9], "optB88-vdW": [-0.53, 0.29, 11.0, 11.5, 11.9], "RPBE": [-0.49, 0.19, 12.1, 12.4, 12.7], "bonds_at_the_saddle": "Co–C 2.67 Å", "log10_prefactor": 14.1}, {"step": "CO* → CO(g)", "times": "2", "values": "as above"}, {"step": "CoSi2(s) → CoSi(s) + Si*", "reaction_energy_eV": {"rev-vdW-DF2": 0.18, "r²SCAN+rVV10": 0.16, "optB88-vdW": 0.19, "RPBE": 0.08}}, {"step": "(Cp)* + Si* → cyclo[CH(Si)CHCHCHCH]*", "rev-vdW-DF2": [0.09, 0.74, 7.1, 8.5, 9.5], "r²SCAN+rVV10": [0.11, 0.95, 4.8, 6.7, 7.9], "optB88-vdW": [0.14, 0.76, 6.8, 8.3, 9.3], "RPBE": [-0.32, 0.59, 8.7, 9.9, 10.7], "bonds_at_the_saddle": "Si–C 2.54 Å", "log10_prefactor": 15.0}]}, "by_thermodynamics": {"about": "Each reactant's most favourable overall reaction by itself or with the film, whatever its rate, among the calculated solids and this network's gases, by rev-vdW-DF2's free energy at 300 °C.", "CoCp(CO)2": {"reaction": "9 CoSi2(s) + CoCp(CO)2(g) → 10 CoSi(s) + SiO2(s) + 7 SiC(s) + 5/2 H2(g)", "electronic energy, and free energy at 200, 300 and 400 °C with each gas at 1 bar, in eV": {"rev-vdW-DF2": [-9.93, -10.2, -10.16, -10.11], "r²SCAN+rVV10": [-10.56, -10.84, -10.8, -10.74], "optB88-vdW": [-10.26, -10.53, -10.5, -10.44], "RPBE": [-6.83, -7.1, -7.07, -7.01]}, "agreement": "The functionals agree on the sign at 300 °C, where they differ by up to 3.73 eV, or 39% of its mean size."}, "SiHCl3": {"reaction": "SiHCl3(g) → 1/4 Si(s) + 3/4 SiCl4(g) + 1/2 H2(g)", "electronic energy, and free energy at 200, 300 and 400 °C with each gas at 1 bar, in eV": {"rev-vdW-DF2": [-0.01, -0.08, -0.09, -0.1], "r²SCAN+rVV10": [0.0, -0.07, -0.08, -0.09], "optB88-vdW": [0.0, -0.06, -0.07, -0.09], "RPBE": [0.08, 0.01, 0.0, -0.01]}, "agreement": "The functionals disagree on the sign at 300 °C, where they differ by up to 0.09 eV."}, "H2": "none"}, "decomposition_in_the_gas": {"method": "Single points in Gaussian bases in our DFT code, on PBE0-D3(BJ) structures, for the single steps that a search with the learned potential OrbMol-v2 found likeliest. Saddles have transition-state theory's rates, and bonds that break without one a ceiling, from rejoining at every collision. The rates are for 10 Pa of the vapour in 100 Pa of N2, and are forward ones alone, so less is lost where the products rejoin. Surfaces, chains and routes of several steps aren't counted, and can be far faster. Against 5 measured rates of silanes' and aluminium alkyls' eliminations at high pressure, the rates were off by a mean factor of 18.1 in ωB97M-V, 19.8 in PBE0-D3(BJ) and 86.0 in r²SCAN-D4. As free-energy barriers, in ωB97M-V, 8 differences between them of over 0.2 eV (0.68 on average) were 29% off, and 100% had the right sign. So ωB97M-V missed our pass mark (tenfold, with differences under 50% off and 85% right in sign). No transition metal's rate was checked, nor the slowing at low pressure. These rates aren't in the simulation.", "CoCp(CO)2": {"fastest_at_400_°C": "CoCp(CO)2 → CoCp(CO) + CO", "doubts": ["Some of these results are doubtful; see the notes after them."], "log10 of a ceiling on the calculated channels' forward rate per second at 200, 300 and 400 °C": {"ωB97M-V": [4.1, 5.4, 6.0], "PBE0-D3(BJ)": [2.8, 4.5, 5.5], "r²SCAN-D4": [-2.6, 1.0, 3.4], "ωB97M(2)": [-14.5, -8.8, -4.8], "CCSD(T)": [-1.1, 2.2, 4.2]}, "notes_on_the_results": {"doubts": ["The fastest channel, CoCp(CO)2 → CoCp(CO) + CO, needs a change of spin, so its real rate may be lower by many powers of ten.", "ωB97M-V's energy of CoCp(CO)2 → CoCp(CO) + CO is 66 kJ/mol below CCSD(T)'s 187 (both electronic), so the main value is unsure.", "The energy of CoCp(CO)2 → CoCp(CO) + CO by ωB97M(2) lies 108 kJ/mol outside the other functionals' 121 to 201 (all electronic). Either side may be wrong."]}}, "SiHCl3": {"fastest_at_400_°C": "SiHCl3 → SiCl2 + HCl", "log10 of the calculated channels' forward rate per second at 200, 300 and 400 °C": {"ωB97M-V": [-18.0, -12.5, -8.6], "PBE0-D3(BJ)": [-16.2, -11.0, -7.4], "r²SCAN-D4": [-15.6, -10.5, -7.0], "ωB97M(2)": [-18.8, -13.1, -9.2], "CCSD(T)": [-18.4, -12.8, -8.9]}}, "H2": {"fastest_at_400_°C": "H2 → 2 H", "log10 of a ceiling on the calculated channels' forward rate per second at 200, 300 and 400 °C": {"ωB97M-V": [-39.8, -31.6, -25.8], "PBE0-D3(BJ)": [-38.0, -30.1, -24.5], "r²SCAN-D4": [-39.4, -31.3, -25.6], "ωB97M(2)": [-39.8, -31.6, -25.8], "CCSD(T)": [-40.2, -31.9, -26.1]}}}}, "simulated_growth": {"about": "Simulated every 25 °C. Growth is the metal's atoms a nm² in the last cycle, and counts from 0.15. It's unlimited, as in chemical vapour deposition, if it's over 30 or if a dose of the precursor by itself still deposits over a quarter as much after 200 to 1,900 s of it, on the shared steps, which lack any traps or routes that this cycle's add. That deposit may then still be changing, by tenfold or more. What one reactant deposits otherwise is named at about that share, and etching is a net loss of the metal. Such rates assume an endless supply of gas. Self-limited growth needn't be saturated, since the cycle may clear the residues that stop a reactant by itself. A window is where growth is self-limited, the metal's share of the deposit is within 9 at.% of the film's, the precursor doesn't go on depositing with its residues, and no foreign solid is named. One is named only if it's favoured at the end of every dose (in unlimited growth, of the precursor's), among the elements and the incomplete set of compounds, nearly all binary, that were calculated. The face also has to hold over one atom a nm² of each of its foreign elements, even if only in whole ligands, so a solid may be favoured within a window too. Of several, the one that gains most for each of its atoms is named, though another may be more stable. All four functionals put every checked deposition from a halide, a carbonyl or RuO4 too far uphill, by about half of its enthalpy's mean size, so a lack of growth, or etching, may be false even where they agree.", "doubt": "As the precursor lands, a ligand already lets go of much of its hold on the metal, so its binding includes that, and its first barriers aren't those of the whole molecule. Whether a search finds such a form is partly chance, and can make similar precursors' binding differ by over 2 eV. The precursor's carbon has no sink in the model's main runs, so any that stays shuts the face, and limits the growth by assumption. A lack of deposition by the precursor alone, or a window's upper end, is therefore no sign that it's stable. In the other limit, if its carbon can also become graphite with no barrier, which may be too easy, the precursor alone first goes on depositing at 450 °C in rev-vdW-DF2. Only bare C atoms and chains become graphite, so any other fragments can jam the face, and delay that by over 100 K. At 325 °C in r²SCAN+rVV10; 200 °C in optB88-vdW the cycles don't settle, but swing, and their mean is given. Such swings need the model's uniform layer, and may not be real. Up to 400 °C the film is etched as CoCl2 in only some functionals (400 °C in r²SCAN+rVV10), so that may be their error.", "rev-vdW-DF2": {"outcomes": {"50 to 150 °C": "no growth of CoSi2", "175 to 375 °C": "self-limited growth, off the film's composition, with solid C favoured", "400 °C": "no growth of CoSi2, with solid C favoured", "425 to 500 °C": "self-limited growth, off the film's composition, with solid C favoured", "525 to 575 °C": "self-limited growth, off the film's composition", "600 °C": "etching", "625 to 650 °C": "etching; a dose converts or removes nearly all of the main solid within reach, so the amounts may depend on that assumed depth"}, "°C": [100, 150, 200, 250, 300, 350, 400], "Co in a cycle": [0, 0, 0.52, 0.65, 1.8, 1.6, 0.1], "Si in a cycle": [0, 0, 0.52, 0.65, 0.012, 0.017, 0.033], "Co from the precursor alone, with no sink for its carbon": [0, 0, 0, 0, 0, 0.0056, 0], "Co from the precursor alone, if its residues can form solids, and its carbon graphite, with no barrier": [0, 0, 0, 0, 0, 0.0054, 0.019], "still_changing_in_the_last_cycle": "75 to 100, 275 to 300 and 375 °C", "C left in broken ligands by its first dose": [33, 37, 37, 37, 37, 36, 34], "at_150_°C_where_the_cycles_give_no_growth": {"left_on_each_nm2": {"SiCl*": 6.9, "Co*": 4.7, "CHCHCCHCH*": 4.3, "CHCHCHCCH*": 0.61}, "most_limiting_step": "None was confirmed. Making Cl* + H* → HCl* ten times faster both ways raises the growth a few cycles later from 0.00017 to 0.017, the most of 18 tried that pile up no residue, but that gain fades. Over the last 20 of 200 more cycles the mean growth is 0.017 with that haste, and 0.086 without. No other step was followed so long."}}, "r²SCAN+rVV10": {"outcomes": {"50 to 200 °C": "no growth of CoSi2", "225 °C": "no growth of CoSi2, with solid SiC favoured", "250 to 325 °C": "no growth of CoSi2, with solid C favoured", "350 °C": "self-limited growth, off the film's composition, with solid C favoured", "375 °C": "no growth of CoSi2, with solid C favoured", "400 to 425 °C": "etching, with solid C favoured", "450 to 525 °C": "etching, with solid C favoured; a dose converts or removes nearly all of the main solid within reach, so the amounts may depend on that assumed depth", "550 to 650 °C": "etching; a dose converts or removes nearly all of the main solid within reach, so the amounts may depend on that assumed depth"}, "°C": [100, 150, 200, 250, 300, 350, 400], "Co in a cycle": [0, 0, 0, 0, 0, 0.22, -0.56], "Si in a cycle": [0, 0, 0.016, 0.011, 0, 0.22, -1.1], "Co from the precursor alone, with no sink for its carbon": [0, 0, 0, 0, 0, 0, 0], "Co from the precursor alone, if its residues can form solids, and its carbon graphite, with no barrier": [0, 0, 0, 0, 0, 0, 0], "still_changing_in_the_last_cycle": "75 and 200 °C", "earlier_cycles_that_did_grow_where_the_last_doesn't,_if_ten_or_more": {"300 °C": 11}, "where_the_layer_swings_from_cycle_to_cycle_so_that_the_last_ones'_mean_is_given": "325 °C", "C left in broken ligands by its first dose": [37, 38, 39, 40, 40, 40, 40], "at_325_°C_where_the_cycles_give_no_growth": {"left_on_each_nm2": {"CHCHCCHCH*": 5.0, "Co*": 4.4, "SiCl*": 2.0, "Si*": 1.9}}}, "optB88-vdW": {"outcomes": {"50 to 125 °C": "no growth of CoSi2", "150 °C": "no growth of CoSi2, with solid C favoured", "175 to 425 °C": "self-limited growth, off the film's composition, with solid C favoured", "450 to 475 °C": "etching, with solid C favoured", "500 °C": "etching, with solid C favoured; a dose converts or removes nearly all of the main solid within reach, so the amounts may depend on that assumed depth", "525 to 650 °C": "etching; a dose converts or removes nearly all of the main solid within reach, so the amounts may depend on that assumed depth"}, "°C": [100, 150, 200, 250, 300, 350, 400], "Co in a cycle": [0.038, 0.11, 0.46, 0.93, 1.7, 1.0, 0.6], "Si in a cycle": [0.037, 0.11, 0.46, 0.94, 0.022, 0.017, 0], "Co from the precursor alone, with no sink for its carbon": [0, 0, 0, 0, 0, 0, 0.0087], "Co from the precursor alone, if its residues can form solids, and its carbon graphite, with no barrier": [0, 0, 0, 0, 0, 0, 0.013], "still_changing_in_the_last_cycle": "150 and 300 to 325 °C", "earlier_cycles_that_did_grow_where_the_last_doesn't,_if_ten_or_more": {"125 °C": 15}, "where_the_layer_swings_from_cycle_to_cycle_so_that_the_last_ones'_mean_is_given": "200 °C", "C left in broken ligands by its first dose": [32, 38, 38, 38, 38, 38, 35], "at_150_°C_where_the_cycles_give_no_growth": {"left_on_each_nm2": {"Co*": 5.0, "CHCHCCHCH*": 3.8, "CoCl*": 3.7, "CHCHCHCCH*": 1.1}, "most_limiting_step": "Cl* + H* → HCl*, in the dose and purge of H2. Its barrier on the bare face is 1.15 eV. Made ten times faster both ways, it raises the growth a few cycles later from 0.11 to 0.23, the most of 17 tried that pile up no residue. Over the last 20 of 200 more cycles the mean growth is 0.25 with that haste, and 0.1 without."}}, "RPBE": {"outcomes": {"50 to 100 °C": "no growth of CoSi2", "125 to 225 °C": "no growth of CoSi2, with solid C favoured", "250 to 375 °C": "self-limited growth, off the film's composition, with solid C favoured", "400 to 450 °C": "self-limited growth, off the film's composition", "475 °C": "self-limited growth, off the film's composition; a dose converts or removes nearly all of the main solid within reach, so the amounts may depend on that assumed depth", "500 to 650 °C": "etching; a dose converts or removes nearly all of the main solid within reach, so the amounts may depend on that assumed depth"}, "°C": [100, 150, 200, 250, 300, 350, 400], "Co in a cycle": [0, 0.019, 0.071, 0.29, 0.39, 0.65, 1.3], "Si in a cycle": [0, 0.019, 0, 0, 0, 0, 0.025], "Co from the precursor alone, with no sink for its carbon": [0, 0, 0.011, 0, 0, 0.0052, 0.0063], "Co from the precursor alone, if its residues can form solids, and its carbon graphite, with no barrier": [0, 0, 0.011, 0, 0, 0, 0.021], "still_changing_in_the_last_cycle": "50 and 175 °C", "earlier_cycles_that_did_grow_where_the_last_doesn't,_if_ten_or_more": {"75 °C": 20, "100 °C": 16, "125 °C": 14, "150 °C": 15, "175 °C": 14, "200 °C": 15, "225 °C": 34}, "C left in broken ligands by its first dose": [15, 18, 13, 10, 9.6, 9.1, 7.7], "at_225_°C_where_the_cycles_give_no_growth": {"left_on_each_nm2": {"Co*": 5.0, "CoCl*": 5.0, "CHCHCCHCH*": 2.4, "Co(CO)*": 1.1}, "most_limiting_step": "CO* → CO(g), in the dose and purge of CoCp(CO)2. Its barrier on the bare face is 1.39 eV. Made ten times faster both ways, it raises the growth a few cycles later from 0.092 to 0.26, the most of 8 tried that pile up no residue. Over the last 20 of 200 more cycles the mean growth is 0.27 with that haste, and 0.097 without."}}, "rev-vdW-DF2, if every adsorbate crowds every other": {"50 to 100 °C": "no growth of CoSi2", "125 to 325 °C": "no growth of CoSi2, with solid C favoured", "350 to 450 °C": "self-limited growth, off the film's composition, with solid C favoured", "475 to 650 °C": "self-limited growth, off the film's composition"}, "rev-vdW-DF2, if a metal atom can join or leave the film with one halogen, as at a kink": {"50 to 150 °C": "no growth of CoSi2", "175 to 375 °C": "self-limited growth, off the film's composition, with solid C favoured", "400 °C": "no growth of CoSi2, with solid C favoured", "425 to 500 °C": "self-limited growth, off the film's composition, with solid C favoured", "525 to 575 °C": "self-limited growth, off the film's composition", "600 °C": "etching", "625 to 650 °C": "etching; a dose converts or removes nearly all of the main solid within reach, so the amounts may depend on that assumed depth"}}, "one_simulated_cycle": {"about": "Cycle 100 of rev-vdW-DF2's simulation at 275 °C, on each nm². Only the largest amounts are given.", "doses": [{"dose": "CoCp(CO)2", "gases_given_off_less_taken_up": {"CO(g)": 1.1, "CoCp(CO)2(g)": -0.56, "H2(g)": 0.28}, "left_after_its_purge": {"Co*": 5.0, "CoCl*": 5.0, "CHCHCCHCH*": 4.0, "Co(cyclo[CCHCHCHCH])*": 0.56}, "change_in_solids": {}}, {"dose": "SiHCl3", "gases_given_off_less_taken_up": {"SiHCl3(g)": -0.031, "SiCl2(g)": 0.021, "H2(g)": 0.015}, "left_after_its_purge": {"Co*": 5.0, "CoCl*": 5.0, "CHCHCCHCH*": 4.0, "Co(cyclo[CCHCHCHCH])*": 0.56, "Cl*": 0.06}, "change_in_solids": {}}, {"dose": "H2", "gases_given_off_less_taken_up": {"H2(g)": -0.59, "CpH(g)": 0.56, "HCl(g)": 0.05}, "left_after_its_purge": {"Co*": 5.0, "CoCl*": 5.0, "CHCHCCHCH*": 4.0}, "change_in_solids": {"Co(s)": 0.55}}]}, "simulated_window_up_to_400_°C": {"rev-vdW-DF2": "none", "r²SCAN+rVV10": "none", "optB88-vdW": "none", "RPBE": "none", "agreement": "No functional has one.", "rev-vdW-DF2, if every adsorbate crowds every other": "none", "rev-vdW-DF2, if a metal atom can join or leave the film with one halogen, as at a kink": "none", "self-limited growth, without the window's other conditions": {"rev-vdW-DF2": "175 to 375 °C", "r²SCAN+rVV10": "350 °C", "optB88-vdW": "175 to 400 °C", "RPBE": "250 to 400 °C"}}}